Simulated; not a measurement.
{"title": "On α-cristobalite SiO₂(101) with 4.9 F per nm², one Si atom takes 1 Br in exchange for the surface's halide", "sort": "ligand exchange", "process": "A model of a step in thermal atomic layer etching. Materials and reagents are varied systematically, so this pair needn't be a known or workable etch.", "surface": "α-cristobalite SiO₂(101) with 4.9 F per nm². The reacting atom is one of the top Si atoms, chosen for its bonds to F. It starts with 3 O and 1 F as neighbours, of which 1 F is terminal.", "notation": "Each energy is that of its equation's right side less the left, so it's negative where energy is released. What isn't in square brackets is a gas.", "series": [{"series": "On fluorides and fluorinated surfaces, a metal atom takes 1 Br in exchange for the surface's halide", "what_changes": "the surface", "here": "α-cristobalite SiO₂(101) with 4.9 F per nm²"}, {"series": "On α-cristobalite SiO₂(101) with 4.9 F per nm², one Si atom takes 1 of an anionic ligand in exchange for the surface's halide", "what_changes": "the ligand", "here": "Br"}], "method": {"slab": "The slab was cut from the bulk crystal, with two sheets of tetrahedra. Its lowest layers are held at the bulk's places, and their cut bonds are capped with H. Its top was annealed with the learned potential PET-MAD-S 1.6, and r²SCAN+rVV10 then chose among several forms. For this record DFT relaxed all but the 40 held atoms of the slab's 104 (Si₃₂H₈O₅₆F₈), in a periodic cell of 12.86 by 12.86 Å at 99° (1.63 nm²) that is 27.5 Å high.", "dft": "Plane-wave PAW DFT in our DFT code, with a cutoff of 570 eV (around which the plane waves fade out), the Γ point alone, Gaussian smearing of 0.02 eV and a dipole correction. Each gas is one molecule in a box, at the same cutoff. Structures were converged on r²SCAN+rVV10's own forces, to 0.03 eV/Å unless a doubt says otherwise, by our optimiser, in which a learned potential only chooses the next point. Each energy is then a single point with a search for lower electronic states, magnetic ones included. The values in HSE06-D3(BJ), rev-vdW-DF2, RPBE and ωB97M-V are such single points on r²SCAN+rVV10's structures, and not those methods' own minima or saddles. RPBE has no dispersion term, so can put a state that dispersion binds, as it does a large adsorbed molecule, far too high.", "search": "Each changed surface was searched with the potential PET-MAD-S 1.6, learned from r²SCAN without spin, with D3(BJ) added, in 144 relaxations from random starts, short hot dynamics, ligands placed anew and hops of anions. Only forms in which every ligand is whole and bonded to the reacting atom, and no other metal atom has moved by over 1.6 Å, were counted. Molecules' shapes and spins were searched with the learned potential OrbMol-v2. DFT relaxed the lowest one or few of each, and its own lowest is given. A lower form may exist."}, "known_errors": ["This sort missed our check against the temperatures at which chlorosilanes and TiCl₄ begin to etch fluoride powders, which tests only an order. Over 17 cases, the energy of an atom's whole removal from one flat face in r²SCAN+rVV10 put 28 of 38 like pairs (74%) in the measured order, where the mark was 75% and chance gives 50%. Those cases rest on seven slabs, and no other ligand or sort of surface was tested.", "A search with twice the effort and another seed led DFT to a form of one of the changed surfaces over 0.1 eV lower in 11 of 46 repeated cases (by up to 1.33 eV). Those repeats were made without any deeper search. On halides, slabs with 1.5 to 2.1 times the atoms changed 12 cases' energies by 0.076 eV on average (2.1% of their mean size), and by at most 0.22. VASP, on the same structures and where it found the same total moments, changed 26 cases' energies by 0.035 eV on average (1.3% of their mean size), and by at most 0.18. A finer k-mesh changed 24 cases' energies by 0.007 eV on average (0.2% of their mean size), and by at most 0.08.", "With two or more ligands on the atom, one search alone can miss a far lower form. ", "Molecules and crystals passed our check of the changes between like cases, against measured or tabulated enthalpies, which include the vibrations that these energies lack. r²SCAN+rVV10's mean errors, with their shares of the enthalpies' mean size, were 0.17 eV (5%) for 19 sublimations of halides, 0.10 eV (9%) for 13 gaseous dimers and adducts, 0.31 eV (33%) for 9 gas reactions that each exchange two to four F for Cl (half of it from InF₃ alone) and 0.33 eV (35%) for 4 reactions that form gaseous acetylacetonates. In the first two groups its values mostly lie above the enthalpies. On r²SCAN+rVV10's structures the four shares were 4, 8, 50 and 52% in HSE06-D3(BJ); 11, 10, 39 and 46% in rev-vdW-DF2; 43, 42, 41 and 53% in RPBE; 4, 5, 35 and 24% in ωB97M-V.", "Energies are electronic ones, extrapolated to no smearing, with no zero-point, thermal or entropy terms and no spin–orbit coupling. They hold for this slab and coverage, and the slab's size wasn't varied for this case.", "These are differences between minima. No barrier was calculated, nor any decomposition of the ligands, and each gas is the one written molecule, though some would condense or form larger ones."], "values": [{"quantity": "energy to take up the last ligand from its acid", "definition": "[the starting surface] + HBr → [the surface with 1 Br on its Si atom and 1 F fewer] + HF", "eV": {"r²SCAN+rVV10": 0.61, "HSE06-D3(BJ)": 0.45, "rev-vdW-DF2": 0.55, "RPBE": 0.6, "ωB97M-V": 0.57}, "agreement": "The 4 methods with dispersion agree on the sign, and span 0.16 eV, or 26% of r²SCAN+rVV10's value. RPBE, without dispersion, has the same sign as r²SCAN+rVV10."}], "states": {"about": "All of these are r²SCAN+rVV10's, unless a key names another method. An atom's number is its place in the cell, and a bonded neighbour is any atom within about 1.3 times the sum of the covalent radii. A slab's gap and edges are those of the whole thin slab at its k-points, surface states and underside included, so they aren't the material's own. The dipole is the whole cell's, and is positive where its positive end is on top. Numbers differ from state to state. Positions are those of the reacting atom, its ligands and their bonded neighbours, or of the atoms around a vacancy, with the vacuum along +z.", "each": [{"state": "the starting surface", "formula": "Si₃₂H₈O₅₆F₈", "bonded_neighbours_Å": {"Si82": "F102 1.57, O86 1.61, O80 1.61, O58 1.62"}, "bonds_that_tie_it_to_the_surface_Å": {"Si82": [1.61, 1.61, 1.62]}, "bader_charges_e": {"Si82": 3.37}, "gap_eV": {"r²SCAN+rVV10": 7.07, "HSE06-D3(BJ)": 8.23}, "band_edges_from_the_vacuum_eV": {"r²SCAN+rVV10": {"highest_filled": -9.39, "lowest_empty": -2.32}, "HSE06-D3(BJ)": {"highest_filled": -10.29, "lowest_empty": -2.06}}, "dipole_e_Å": -1.07, "positions_Å": "O58 3.66 1.54 11.73; O80 2.19 3.58 12.39; Si82 3.50 2.74 12.79; O86 4.80 3.69 12.83; F102 3.30 2.15 14.23"}, {"state": "the surface with 1 Br on its Si atom and 1 F fewer", "formula": "Si₃₂H₈O₅₆BrF₇", "bonded_neighbours_Å": {"Si82": "O86 1.61, O80 1.62, O58 1.62, Br104 2.17"}, "bonds_that_tie_it_to_the_surface_Å": {"Si82": [1.61, 1.62, 1.62]}, "ligands'_bonds_to_metal_atoms_Å": ["Br: Br104–Si82 2.17"], "rise_from_its_starting_place_Å": 0.02, "bader_charges_e": {"Si82": 3.25, "Br104": -0.71}, "gap_eV": {"r²SCAN+rVV10": 6.19, "HSE06-D3(BJ)": 7.04}, "band_edges_from_the_vacuum_eV": {"r²SCAN+rVV10": {"highest_filled": -8.4, "lowest_empty": -2.21}, "HSE06-D3(BJ)": {"highest_filled": -8.99, "lowest_empty": -1.95}}, "dipole_e_Å": -0.97, "positions_Å": "O58 3.68 1.58 11.71; O80 2.22 3.62 12.38; Si82 3.51 2.75 12.81; O86 4.81 3.70 12.85; Br104 3.20 1.89 14.79"}, {"state": "HBr", "formula": "HBr", "bonded_neighbours_Å": {"H1": "Br2 1.42"}, "bader_charges_e": {"H1": 0.13, "Br2": -0.13}}, {"state": "HF", "formula": "HF", "bonded_neighbours_Å": {"H1": "F2 0.92"}, "bader_charges_e": {"H1": 0.72, "F2": -0.72}}]}, "run_times": ["r²SCAN+rVV10 relaxation in our DFT code, with the learned potential PET-MAD choosing the steps, 2 runs (104 atoms): 38 to 51 s each on 16 vCPUs (AMD EPYC).", "r²SCAN+rVV10 single point in our DFT code, with a search for lower electronic states, 2 runs (104 atoms): 59 to 71 s each on 16 vCPUs (AMD EPYC).", "search for low forms with the learned potential PET-MAD and D3(BJ) (104 atoms): 2,280 s on 32 vCPUs (AMD EPYC).", "rev-vdW-DF2 single point in our DFT code, with a search for lower electronic states, 2 runs (104 atoms): 32 to 107 s each on 16 vCPUs (AMD EPYC, Intel Xeon).", "RPBE single point in our DFT code, with a search for lower electronic states, 2 runs (104 atoms): 24 to 32 s each on 16 vCPUs (AMD EPYC).", "HSE06-D3(BJ) single point in our DFT code, with a search for lower electronic states, 2 runs (104 atoms): 127 to 380 s each on 16 vCPUs (AMD EPYC, Intel Xeon).", "ωB97M-V single point in our DFT code, with a search for lower electronic states, 2 runs (104 atoms): 360 to 997 s each on 16 vCPUs (AMD EPYC, Intel Xeon).", "search for low forms with the learned potential PET-MAD and D3(BJ) (104 atoms): 1,753 s on 16 vCPUs (AMD EPYC).", "search for a molecule's low forms with the learned potential OrbMol-v2, 2 runs (2 atoms): 9 to 16 s each on 8 vCPUs (AMD EPYC).", "r²SCAN+rVV10 relaxation of a molecule in our DFT code, with the learned potential OrbMol-v2 choosing the steps, 2 runs (2 atoms): 12 to 13 s each on 16 vCPUs (AMD EPYC).", "r²SCAN+rVV10 single point of a molecule in our DFT code, with a search for lower electronic states, 2 runs (2 atoms): 32 to 36 s each on 8 vCPUs (AMD EPYC).", "rev-vdW-DF2 single point of a molecule in our DFT code, with a search for lower electronic states, 2 runs (2 atoms): 18 to 19 s each on 8 vCPUs (AMD EPYC).", "RPBE single point of a molecule in our DFT code, with a search for lower electronic states, 2 runs (2 atoms): 9 s each on 8 vCPUs (AMD EPYC).", "HSE06-D3(BJ) single point of a molecule in our DFT code, with a search for lower electronic states, 2 runs (2 atoms): 19 to 21 s each on 8 vCPUs (AMD EPYC).", "ωB97M-V single point of a molecule in our DFT code, with a search for lower electronic states, 2 runs (2 atoms): 59 to 66 s each on 8 vCPUs (AMD EPYC)."]}